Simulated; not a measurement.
{"formula": "Sr3Ir4In4", "space_group": "I-43m", "property": "surface energy and work function", "of": {"face": "(1 0 0)", "termination": "2 In, with 2 Ir at 0.67 Å beneath it as cut"}, "method": {"name": "r²SCAN on a slab", "program": "dft", "known_error": "In our r²SCAN tests, work functions were 0.2 eV too low on average and up to 0.7 (37 faces of 16 crystals), and five elements' mean surface energies within 21% of measurement; compounds' are untested."}, "notes": ["The surface stress is rough: in our test on one face of a metal, it went from 0.8 to 1.9 N/m with the mesh and the thickness.", "The cut breaks 18.0 Sr–In (3.36 to 3.83 Å), 6.0 Ir–In (2.59 Å), 6.0 Sr–Ir (3.40 Å) and 3.0 Sr–Sr (4.08 Å) bonds per nm², for the two new faces together.", "The slab is bare and stoichiometric. A learned potential (PET-OMat) chose its cut and starting positions, from which r²SCAN relaxed it. A reconstruction may have been missed, and no other thickness was tried.", "The values leave out spin–orbit coupling."], "structure": {"cell": {"a": 8.155}, "sites": [["Sr", "6b", 0, 0.5, 0.5], ["Ir", "8c", 0.1173, 0.1173, 0.1173], ["In", "8c", 0.3003, 0.3003, 0.3003]], "relaxed_in": "r²SCAN", "starting_structure": "a calculated one from the Alexandria database", "slab": {"atoms": 33, "thickness_A": 12.2, "surface_cell": {"a": 8.15, "b": 8.15, "gamma": 90.0}}}, "values": {"surface_energy_J_per_m2": 1.22, "work_function_eV": 4.06, "tensile_surface_stress_averaged_over_directions_N_per_m": 0.4, "outer_atoms_move_out_from_slab_middle_A": {"In": 0.07}}, "ground_state": {"method": "r²SCAN", "program": "dft", "energy_above_hull_meV_per_atom": 38, "magnetic_order": "none"}, "notes_on_the_results": {"notes": ["Another cut of this face gives 1.24 J/m², as the mean of its two sides.", "Another cut of this face gives 1.19 J/m², as the mean of its two sides."]}, "run_times": {"this_property": ["The learned potential PET-OMat, first guess at the structure, which DFT may not use (11 atoms): 12 s on 4 vCPUs (AMD EPYC).", "The learned potential PET-OMat, screening and relaxations of candidate slabs, 3 runs (at most 112 atoms): from 57 s (1 face) to 4.8 min (8 faces) on 16 vCPUs, summing to 6.7 min.", "r²SCAN relaxation in a fixed cell, 7 runs (cell with vacuum): from 62 s (22 atoms, 36 k-points, 5 steps) to 12 min (66 atoms, 15 k-points, 7 steps) on 16 vCPUs (Intel Xeon), summing to 25 min.", "r²SCAN single point, 8 runs: from 52 s (33 atoms, 49 k-points, cell with vacuum) to 3.0 min (22 atoms, 448 k-points) on 16 vCPUs, summing to 15 min.", "r²SCAN single point, 3 runs (11 atoms): from 5.0 min (768 k-points) to 5.6 min (800 k-points) on 4 vCPUs (Intel Xeon), summing to 16 min.", "Together these used 14 vCPU-hours.", "These runs were for 7 cuts of its faces together."]}}